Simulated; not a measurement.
{"formula": "ZnIn3AsTe4", "space_group": "P1", "property": "dielectric response", "method": {"name": "r²SCAN perturbation theory for the field, and r²SCAN+rVV10 finite displacements for the vibrations, at 0 K", "program": "dft", "known_error": "In our tests against measurements, in r²SCAN, electronic permittivities of main-group and closed-shell compounds were typically 4% too high (65 crystals), and static ones under 20 were 4% off (85, mostly measured at room temperature)."}, "notes": ["In our tests on crystals that have gaps under 1.5 eV and no Pb or Bi, the electronic permittivity was up to 40% off.", "The indices and the reflectance, at normal incidence, hold well below the gap and above the vibrations, and the polarisability is by Clausius and Mossotti's relation. A single permittivity is a mean over directions, and the single index and the reflectance follow from the mean electronic permittivity. The principal indices are listed lowest first, and the birefringence is their spread.", "Tensors have x along a and y in the plane of a and b, and a Born tensor is that of the atom at its site's listed position, with a row for each direction of the field. An element's sites are numbered in the structure's order.", "The listed frequencies are harmonic, at Γ and transverse, with each degenerate set given once. Stability away from Γ wasn't calculated.", "The static permittivity is for a cell that keeps its shape, so it leaves out any part from a piezoelectric strain.", "The values leave out spin–orbit coupling.", "The remaining notes are on the crystal's structure and ground state.", "Without spin–orbit coupling, a narrow gap in r²SCAN+rVV10 of a compound of Sb, Te, Hg or Tl can be too wide as well as too narrow.", "With spin–orbit coupling a gap in r²SCAN+rVV10 is usually too narrow, so it needn't be nearer the real one than the gap without."], "caution": "Some of these results are doubtful; see the notes after them.", "values": {"static_permittivity": 12.3, "electronic_permittivity": 9.39, "ionic_permittivity": 2.94, "refractive_index": 3.06, "principal_refractive_indices": [3.049, 3.065, 3.079], "birefringence": 0.03, "reflectance_below_the_gap": 0.258, "electronic_polarisability_Å3_per_formula_unit": 51.0, "static_permittivity_tensor": [[12.2, 0, 0], [0, 12.3, -0.1], [0, -0.1, 12.5]], "electronic_permittivity_tensor": [[9.41, 0.03, 0.01], [0.03, 9.46, 0], [0.01, 0, 9.3]], "born_charges_e": [{"site": "Zn", "mean": 2.03, "tensor": [[2.05, -0.36, -0.21], [0.1, 2.16, -0.01], [0.31, 0.01, 1.9]]}, {"site": "In1", "mean": 2.69, "tensor": [[2.66, 0.24, -0.18], [-0.19, 2.56, -0.1], [0.16, -0.11, 2.84]]}, {"site": "In2", "mean": 2.68, "tensor": [[2.65, -0.5, 0.17], [0.44, 2.58, -0.03], [-0.16, -0.09, 2.82]]}, {"site": "In3", "mean": 2.66, "tensor": [[2.69, 0.56, 0.25], [-0.42, 2.76, 0.05], [-0.27, 0.06, 2.53]]}, {"site": "As", "mean": -2.1, "tensor": [[-2.12, 0, 0.02], [-0.01, -2.15, -0.06], [0.01, 0.07, -2.04]]}, {"site": "Te1", "mean": -2.02, "tensor": [[-2.02, -0.49, 0.33], [-0.61, -1.61, -0.14], [0.19, -0.11, -2.41]]}, {"site": "Te2", "mean": -2.0, "tensor": [[-1.98, 0.65, -0.36], [0.71, -1.54, -0.24], [-0.23, -0.22, -2.47]]}, {"site": "Te3", "mean": -1.96, "tensor": [[-1.88, 0.23, 0.53], [0.16, -2.42, 0.24], [0.52, 0.1, -1.58]]}, {"site": "Te4", "mean": -1.99, "tensor": [[-2.05, -0.32, -0.54], [-0.17, -2.33, 0.28], [-0.54, 0.28, -1.58]]}], "infrared_active_frequencies_cm-1": [55, 57, 59, 62, 68, 69, 72, 73, 90, 129, 132, 132, 151, 155, 159, 161, 164, 166, 170, 171, 174, 216, 218, 223], "permittivity_that_each_adds": [0.01, 0.03, 0.05, 0.12, 0.08, 0.06, 0.03, 0.04, 0.0, 0.04, 0.06, 0.03, 0.13, 0.44, 0.45, 0.2, 0.37, 0.05, 0.08, 0.1, 0.12, 0.14, 0.17, 0.16], "other_optical_frequencies_cm-1": [], "highest_polar_longitudinal_frequency_cm-1": 230}, "structure": {"cell": {"a": 6.144, "b": 7.514, "c": 7.537, "alpha": 80.52, "beta": 65.92, "gamma": 65.89}, "sites": [["Zn", "1a", 0, 0, 0], ["In", "1a", 0.2187, 0.3897, 0.1859], ["In", "1a", 0.6089, 0.192, 0.6133], ["In", "1a", 0.7928, 0.5871, 0.8097], ["As", "1a", 0.6764, 0.2766, 0.9063], ["Te", "1a", 0.085, 0.062, 0.2972], ["Te", "1a", 0.2682, 0.5254, 0.493], ["Te", "1a", 0.4283, 0.8893, 0.685], ["Te", "1a", 0.8185, 0.7157, 0.127]], "relaxed_in": "r²SCAN+rVV10", "starting_structure": "a guess, made by putting other elements into another crystal's structure, and relaxing or resizing it with learned potentials"}, "ground_state": {"method": "r²SCAN+rVV10", "program": "dft", "energy_above_hull_meV_per_atom": 1, "magnetic_order": "none"}, "notes_on_the_results": {"notes": ["The least direct gap is only 1.12 eV in r²SCAN+rVV10, whose gaps are usually too narrow, so the electronic permittivity and the figures that grow with it may be too large. In our tests r²SCAN's ε∞ was 7% above measurement in GaAs, but 29% in Cu₂O, whose band edge has d states.", "Of the 2.94 that the ions add to the mean permittivity, 0.45 comes from the vibration at 159 cm⁻¹ (kinetic energy 44% Te, 36% In and 20% Zn), 0.44 from that at 155 cm⁻¹ (38% Te, 34% In and 27% Zn) and 0.37 from that at 164 cm⁻¹ (52% In and 42% Te). The lowest vibration that adds 0.1 or more is at 62 cm⁻¹ (54% Te and 33% In), and adds 0.12. The polar vibrations' mean frequency, weighted by what each adds and taken over inverse squares, is 132 cm⁻¹. That leaves out those under 62 cm⁻¹, which together add only 0.08.", "The lowest optical vibration's kinetic energy is 53% In and 43% Te, and the highest one's 63% As and 25% Zn."]}, "run_times": {"this_property": ["r²SCAN+rVV10 finite-difference Γ-point phonons with their ground state (9 atoms, 80 k-points): 7.0 min on 16 vCPUs (Intel Xeon).", "r²SCAN DFPT permittivity and Born charges with their ground state (9 atoms, 80 k-points, 252-point k-mesh for the density and further k-points of its own for the field's response): 7.3 min on 16 vCPUs (Intel Xeon).", "Together these used 3.8 vCPU-hours."]}}